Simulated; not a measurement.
{"formula": "Dy5S7", "space_group": "C2/m", "property": "optical response and colour of a metal", "method": {"name": "r²SCAN", "program": "our DFT code", "known_error": "In our tests on 21 metals, its reflectance near 633 nm missed the measured one by 4 percentage points in the median, but by 19 to 28 in copper, TiN and AuAl₂, and in an earlier test by 38 in VN."}, "notes": ["The spectrum is that of independent particles, without local fields or spin–orbit coupling. The free electrons' damping isn't calculated, but taken as 0.1 eV. The transitions between bands are smeared by 0.1 eV, and their lifetimes, which would smooth peaks and dips, are left out.", "A reflectance is a flat surface's at normal incidence, and the colour is that of its mirror reflection in daylight. They and ε are means over polarisations. The film is free-standing and has that mean ε, and the sunlight is AM1.5G. The sphere is far smaller than the wavelength, and a value for a range is a mean over photon energy. The dip is the lowest clear local minimum from 390 to 750 nm, and its place is only rough.", "The 4f electrons of Dy are held in the core, so every transition from or to them is missing.", "The lowest plasmon is taken as the first energy at which ε₁ rises through zero with an ε₂ under 2, or under 5 if that zero is sharp. The strongest peak of energy loss can lie far higher.", "The remaining notes are on the crystal's structure and ground state.", "Dy is calculated as trivalent, with its 4f electrons held in the core, so their moment and levels are left out. Its PAW file is pslibrary's, regenerated with an added f projector that was set by agreement with VASP."], "values": {"unscreened_plasma_energy_of_free_electrons_eV": 2.21, "least_unscreened_plasma_energy_over_polarisations_eV": 0.98, "polarisation_of_plasmon_and_onset": "in the direction in which the crystal conducts best", "lowest_plasmon_eV": 1.26, "interband_onset_eV": null, "width_of_clear_window_above_plasmon_eV": 0.22, "reflectance_percent": {"450 nm": 19, "550 nm": 15, "633 nm": 14, "650 nm": 14}, "permittivity_at_633_nm": {"ε1": 4.3, "ε2": 1.3}, "dip_in_reflectance": {"wavelength_nm": 610, "reflectance_percent": 14}, "interband_ε2": {"0.5 eV": 1.3, "0.75 eV": 3.7, "1 eV": 4.4, "1.25 eV": 3.4, "1.5 eV": 2.7, "2 eV": 1.2, "3 eV": 0.48, "5 eV": 8.1}, "colour_CIELAB": {"L*": 46, "a*": 0, "b*": -9, "C*": 9}, "sunlight_absorbed_by_an_opaque_piece_percent": 77, "daylight_through_a_10_nm_film_percent": 88, "width_of_hyperbolic_range_eV": 0.61, "absorption_of_a_small_sphere_in_water_um2_per_um3": {"400 to 700 nm": 2.6, "700 to 1350 nm": 11}, "mean_interband_ε2_from_800_to_2500_nm": 3.3}, "structure": {"cell": {"a": 12.82, "b": 3.797, "c": 11.579, "beta": 104.65}, "sites": [["Dy", "2a", 0, 0, 0], ["Dy", "4i", 0.1117, 0, 0.4213], ["Dy", "4i", 0.3001, 0, 0.1878], ["S", "2d", 0, 0.5, 0.5], ["S", "4i", 0.0417, 0, 0.785], ["S", "4i", 0.2592, 0, 0.6473], ["S", "4i", 0.341, 0, 0.9486]], "relaxed_in": "r²SCAN", "starting_structure": "a calculated one from the Materials Project"}, "ground_state": {"method": "r²SCAN", "program": "our DFT code", "energy_above_hull_meV_per_atom": 0, "magnetic_order_without_4f_moments": "none"}, "notes_on_the_results": {"notes": ["The free electrons' plasma energy is 2.21 eV (3.4 along b, 1.6 at 10° from a and 1.0 at 25° from c). The plasmon is given for light polarised in the direction in which the crystal conducts best. With the transitions between bands, the lowest plasmon lies at 1.26 eV, where that polarisation's ε₁ rises through zero and ε₂, with the free electrons' part, is 1.3.", "Up to 8 eV, the mean ε₂ of the transitions between bands has local peaks of 4.4 at 1.0 eV, 8.4 at 4.8 eV and 8.7 at 5.9 eV. For light polarised in the direction in which the crystal conducts best, the ε₂ of the transitions between bands is already over 1 at 0.3 eV, the lowest energy that is looked at, so no onset is given. But it falls under 1 higher up. Counting only energies below 5 eV, it stays there longest from 1.94 eV, and that stretch ends at 3.23 eV. It stays under 1 from the plasmon up to 1.48 eV, which is a clear window of 0.22 eV.", "At 633 nm, depending on the polarisation, the reflectance runs from 11 to 17%, a contrast of 7 points by the unrounded values.", "Between 0.5 and 5 eV, a small sphere of it in water absorbs with its most prominent peak at 1.03 eV, where its cross-section for each volume is 29 μm² per μm³ and ε is −3.4 + 1.4i for the polarisation that absorbs most. The sphere's plasmon needs ε₁ near −3.5 and a small ε₂.", "From 0.39 eV to 1.00 eV the crystal is hyperbolic: ε₁ is negative for one polarisation and positive for another, and in both larger in size than ε₂. The loss matters least at 0.51 eV, where ε is −36 + 8.8i along b and 8.1 + 2.5i at 39° from c. Its lower end is set by the positive ε₁, and just beyond it ε is 2.6 + 3.0i at 42° from c. Its upper end is set by the positive ε₁, and just beyond it ε is 9.4 + 9.8i along a."]}, "run_times": {"this_property": ["Our DFT code, r²SCAN single point with independent-particle optics (12 atoms, 225 k-points, 102 empty bands): 7.4 min on 16 vCPUs (AMD EPYC)."]}}